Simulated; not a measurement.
{"formula": "CuHgSeBr", "space_group": "Pmma", "property": "point defect", "of": {"defect": "Hg on Cu's site"}, "method": {"name": "r²SCAN+rVV10 supercell at one k-point, searched from several starting structures in PBEsol, corrected for its size, and set against HSE06's band edges", "program": "VASP 6.6.1, with our DFT code for the band edges and the permittivity, and pydefect 0.10.1 for the correction"}, "notes": ["Charges from +1 to −1 were calculated, in a supercell of 48 atoms whose images lie 9.6 Å apart. There, at one mean-value k-point, away from Γ, VASP relaxed twelve defect structures with PBEsol, and then, with r²SCAN+rVV10, the best at each charge that the defect held. A relaxation stops, often at its first step in the second functional, once it is predicted to gain under 4 meV more in the first or 8 meV in the second, and that gain is counted. One that runs out of steps may have up to 50 meV left. The size correction (after Kumagai and Oba) uses a static permittivity of 9.1 to 13.5 by axis.", "Only the nearest neighbours are listed, so longer bonds may be left out.", "The remaining notes are on the crystal's structure and ground state.", "r²SCAN binds monovalent Cu in halides too weakly against divalent Cu and the metal, by 0.3 to 0.5 eV for each Cu atom in our tests against measurement. So it makes the real CuCl, CuBr and CuI unstable, and halides with less Cu too stable.", "r²SCAN+rVV10 puts Cu's and Ag's filled d levels too high, so such a compound's gap is typically 0.6 to 1.1 eV too narrow, and can close."], "caution": "Some of these results are doubtful; see the notes after them.", "values": {"host_band_gap_eV": 1.82, "stable_charges": [1, -1], "further_charges_may_be_stable": true, "transition_levels": [{"charges": "+1/-1", "above_valence_band_eV": 1.23, "below_conduction_band_eV": 0.58}], "formation_energy_with_fermi_level_at_valence_band_top_eV": {"+1": -0.32, "-1": 2.14}, "formation_energy_with_fermi_level_in_mid_gap_eV": 0.59, "growth_for_these_energies": {"chemical_potentials_from_elements_at_0_K_eV": {"Hg": -0.3, "Cu": -0.03}, "in_equilibrium_with": ["the phases into which the crystal would decompose, in its place", "solid Cu₃Br₄ from OQMD", "solid HgBr from the Materials Project", "solid Cu₃Se₂ from the Materials Project", "solid Hg₃Se₂Br₂ from the Materials Project"]}}, "structure": {"cell": {"a": 9.883, "b": 4.264, "c": 9.631}, "sites": [["Cu", "4i", 0.1109, 0, 0.279], ["Hg", "2b", 0, 0.5, 0], ["Hg", "2f", 0.25, 0.5, 0.7152], ["Se", "4j", -0.004, 0.5, 0.7399], ["Br", "2e", 0.25, 0, 0.0486], ["Br", "2e", 0.25, 0, 0.4878]], "relaxed_in": "r²SCAN+rVV10", "starting_structure": "a measured one from the Crystallography Open Database"}, "ground_state": {"method": "r²SCAN+rVV10", "program": "our DFT code", "energy_above_hull_meV_per_atom": 23, "magnetic_order": "none"}, "notes_on_the_results": {"notes": ["Aligned by the mean electrostatic potential, HSE06's valence-band top lies 0.74 eV below r²SCAN+rVV10's, and its conduction-band bottom 0.21 eV above r²SCAN+rVV10's, whose gap is 0.86 eV with the supercell's settings. These values leave out spin–orbit coupling, which hardly changes the ground state's gap. Unless it is said below, a deep level stays put while those edges move, so its depth changes by that edge's shift.", "The level (+1/−1) is where those two charges cross, but the charge 0 may be stable between them, since the search for a trapped electron found only one that has at most a quarter of its orbital on any one atom, and whose depth this method can't give. The charge of −1 may not be stable at all, since the state at a charge of 0 may lie lower.", "At a charge of +1, it has 2 Se at 2.57 Å and 1 Br at 2.75 Å, where Cu had 2 Se at 2.39 Å, 2 Br at 2.44 to 2.61 Å and 1 Cu at 2.75 Å (of which 1 Cu is now 3.27 Å away and 1 Br is now 3.27 Å away), and lies 0.7 Å off the site. At a charge of −1, it has 1 Cu at 2.63 Å, 2 Se at 2.70 to 2.97 Å and 2 Br at 2.98 to 3.05 Å, where Cu had 2 Se at 2.39 Å, 2 Br at 2.44 to 2.61 Å and 1 Cu at 2.75 Å (of which 1 Se is now 3.30 Å away), and lies 1.3 Å off the site, and one Br atom has moved 1.0 Å away from the defect's site.", "By these energies the crystal can't form from Br₂ at 1000 K and 1 bar (−1.08 eV for Br), so, of the growths that its competing phases allow, the one that needs the least of that gas is taken, whether or not it is the best. These energies put the crystal 23 meV per atom above its competing phases of other formulas, which is within the functional's error, so it is taken as level with them, which narrows the chemical potentials' range or fixes them.", "These further numbers aren't settled. A state at a charge of 0 isn't counted, since a carrier might trap itself more deeply. If it is counted, then by r²SCAN+rVV10's own states, at +1, 0 and −1, the metastable (+1/0) lies 0.42 eV below the conduction-band bottom. At a charge of 0 the search for a trapped electron found one that is bound by 0.21 eV, but only 24% of it lies on its leading atom. The distortion that traps the electron costs 0.51 eV, so that its light would peak at 1.09 eV.", "With the Fermi level less than 0.32 eV above the valence-band top its energy is below zero, so it would form until it had pushed the Fermi level back."], "on_the_method": {"known_error": "This sort of defect wasn't checked systematically, but donors' levels deeper than 0.1 eV were 0.4 eV from measured ones on average, and anion vacancies' 0.6 eV; formation energies were 0.5 eV off for Schottky and Frenkel pairs, nearly all in halides, and a like calculation of neutral oxygen vacancies was 0.8 eV off."}}, "run_times": {"this_property": ["Our DFT code, r²SCAN single point, 2 runs (16 atoms): 16 s (24 k-points) and 31 s (108 k-points) on 4 vCPUs (AMD EPYC).", "Our DFT code, r²SCAN single point with band energies (16 atoms, 72 k-points, bands at 81 k-points): 34 s on 16 vCPUs (AMD EPYC).", "Our DFT code, r²SCAN single point with band energies (16 atoms, 72 k-points, bands at 4 k-points): 26 s on 4 vCPUs (AMD EPYC).", "Our DFT code, HSE06 single point with band energies (16 atoms, 63 k-points, bands at 2 k-points): 2.1 min on 32 vCPUs (AMD EPYC).", "Our DFT code, r²SCAN single point with band energies (16 atoms, 63 k-points, bands at 4 k-points): 15 s on 4 vCPUs (AMD EPYC).", "Our DFT code, r²SCAN DFPT Γ-point phonons, permittivity and Born charges with their ground state (16 atoms, 72 k-points, further k-points of its own for the field's response): 3.1 min on 16 vCPUs (AMD EPYC).", "pydefect, finite-size charge corrections, 15 runs: 2 to 4 s each on 4 vCPUs, summing to 37 s.", "Its runs, timed or not, include those on the perfect crystal, and any on an element, but not those behind its hull of competing phases."]}}